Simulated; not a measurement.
{"formula": "MgPd2Sb", "space_group": "Fm-3m", "property": "dilute substitutional solute", "of": {"solute": "Al"}, "method": {"name": "r²SCAN supercell, relaxed in a fixed cell and corrected for its strain", "program": "dft", "known_error": "In pure non-magnetic metals, plain r²SCAN missed 22 measured heats of solution by 0.13 eV on average and up to 0.5, 32 changes of volume by 0.6 Å³ and up to 3.8, with transition metals' the worst, and 18 bindings with a vacancy by 0.07 eV and up to 0.2, and all three heats at saturation were 0.3 to 0.7 eV too high; no compound was checked."}, "notes": ["One atom of Al took the place of one of Sb or Mg or Pd in a supercell of 64 atoms that repeats every 11.2 Å, and the atoms were relaxed in the fixed cell. Each of three unlike sites was calculated.", "The values leave out spin–orbit coupling."], "caution": "Some of these results are doubtful; see the notes after them.", "values": {"replaces": "Sb", "heat_of_solution_from_its_element_eV": -1.36, "chemical_potential_of_the_replaced_atom_for_that_heat_from_its_element_eV": -0.37, "heat_of_solution_at_saturation_eV": 0.27, "change_of_volume_Å3_per_solute_atom": -8.3}, "structure": {"cell": {"a": 6.49}, "sites": [["Mg", "4a", 0, 0, 0], ["Pd", "8c", 0.25, 0.25, 0.25], ["Sb", "4b", 0.5, 0.5, 0.5]], "relaxed_in": "r²SCAN", "starting_structure": "a calculated one from the Materials Cloud three-dimensional crystals database, as copied in the data set Massive Atomic Diversity"}, "ground_state": {"method": "r²SCAN", "program": "dft", "energy_above_hull_meV_per_atom": 31, "magnetic_order": "none"}, "notes_on_the_results": {"notes": ["Its heat of solution on Sb is −1.36 eV, counted from fcc Al (space group Fm-3m), so dissolving it gives off heat. By these energies the host lies above a mixture of other phases, and so can't grow in equilibrium. The conditions that those would set stand in for its growth, with a chemical potential, counted from the element at 0 K, of −0.37 eV for Sb. The heat would be −0.86 eV on Mg and 0.96 eV on Pd. At saturation the heat on Sb is 0.27 eV, with chemical potentials, counted from the elements at 0 K, of −1.63 eV for Al and −0.37 eV for Sb, in equilibrium with solid PdSb from the Materials Project, solid Mg₂Pd₅Sb from Alexandria, solid MgPdSb from the Materials Project and solid Pd₆AlSb₂ from Alexandria. That heat depends on how stable solid Mg₂Pd₅Sb and solid Pd₆AlSb₂ really are, for which only a predicted structure was used. The higher the heat at saturation, the less dissolves. The host lies 31 meV per atom above its competing phases of other formulas, and is taken as level with them for the chemical potentials, which is a convention: setting them by the host and some of those phases could move a heat by many times that much.", "With the Al on Sb, relaxing moves the nearest atoms: 8 Pd by 0.19 Å inwards; 6 Mg by 0.03 Å outwards. The Al stays on the site, and as nearest neighbours has 8 Pd at 2.62 Å and 6 Mg at 3.28 Å. By the cell's stress and the host's bulk modulus, each atom of Al would shrink the crystal by 8.3 Å³, or 48% of a mean atom's volume. For the fixed cell's strain, 0.01 eV has been taken off its energy there. This state has no moments, and no run started with one on the solute.", "On Mg the Al would change the volume by +2.3 Å³, and has 8 Pd at 2.59 Å and 6 Sb at 3.36 Å. On Pd it would change the volume by +9.4 Å³, ends 0.61 Å off the site, and has 3 Pd at 2.59 Å, 4 Sb at 2.79 to 2.97 Å and 3 Mg at 2.90 Å.", "No site between the atoms was calculated. Each cell was relaxed again after the Al had been pushed 0.3 Å off its place, so that no symmetry could hold it. That lowered the cell's energy by 0.28 eV for the lone Al on Pd, and the results above are for that form. A lower form may still have been missed. Zero-point motion and the entropy of vibrations are left out."]}, "run_times": {"this_property": ["Choice of a supercell: 3 s on 16 vCPUs (AMD EPYC).", "r²SCAN single point, 3 runs (4 atoms, 2,000 k-points): 9 to 13 s each on 4 vCPUs (Intel Xeon), summing to 33 s.", "r²SCAN single point, 8 runs (64 atoms): from 24 s (3×3×3 k-mesh, spin-polarised) to 3.8 min (5×5×5 k-mesh) on 16 vCPUs, summing to 10 min.", "r²SCAN relaxation in a fixed cell, 10 runs (64 atoms, 3×3×3 k-mesh): from 16 s (4 steps) to 8.4 min (7 steps) on 16 vCPUs, summing to 21 min.", "Together these used 8.4 vCPU-hours.", "Its runs, timed or not, include those on the perfect crystal, but not any shared ones behind its elements' energies and its competing phases."]}}